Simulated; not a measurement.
{"formula": "Nb2FeSi2", "space_group": "C2/m", "property": "magnetic ground state among collinear orders", "method": {"name": "r²SCAN", "program": "dft", "known_error": "On metals of V to Ni other than oxides and halides in our tests, it told rightly whether a magnet has a net moment or is an antiferromagnet in 82 of 96, made strong magnets' net moments 14% too large on average, and gave moments to 13 of 22 that have no magnetic order. Its competing phases and elements may have used any of our builds. Put on one zero, their energies agreed within 0.13 meV per atom in nine of ten, but about one magnetic run in fifty ended in another state."}, "notes": ["The moments are spins alone, and a site's is that within a sphere whose radius is about 0.4 of its atom's shortest bond.", "A label such as Nb1 counts that element's sites, in the structure's order.", "r²SCAN puts the magnetic metals Cr, Fe and Co too low in energy beside many of their compounds, so one that has been made can seem unstable, most of all where that element is among its competing phases.", "Plain r²SCAN's moments in the antiferromagnetic metals that we tested were about right where the measured ones are large, but 1 to 2 μB too high where those are about 2 μB or less. Plain r²SCAN also gives moments, small or large, to many metals that have no magnetic order."], "caution": "Some of these results are doubtful; see the notes after them.", "values": {"magnetic_order": "antiferromagnetic", "kind_of_order_is_decided_in_this_method": true, "net_moment_μB_per_formula_unit": 0.0, "site_moments_μB": {"Nb1": [0.05, -0.05], "Nb2": [0.06, -0.06], "Fe": [1.15, -1.15]}, "list_of_orders": [{"order": "the ground state's order (spins opposed in all of the Fe–Fe pairs at 2.76 Å, none at 4.71 Å and none at 6.04 Å)", "energy_meV_per_magnetic_atom": -24}, {"order": "spins opposed in all of the Fe–Fe pairs at 2.76 Å, none at 4.71 Å and all at 6.04 Å", "energy_meV_per_magnetic_atom": -14.7}, {"order": "spins opposed in all of the Fe–Fe pairs at 2.76 Å, all at 4.71 Å and none at 6.04 Å (0.8 μB on Fe)", "energy_meV_per_magnetic_atom": -9.6}, {"order": "spins opposed in all of the Fe–Fe pairs at 2.76 Å, all at 4.71 Å and all at 6.04 Å (0.8 μB on Fe)", "energy_meV_per_magnetic_atom": -8.8}, {"order": "no moments", "energy_meV_per_magnetic_atom": 0}]}, "structure": {"cell": {"a": 9.621, "b": 3.734, "c": 9.093, "beta": 118.86}, "sites": [["Nb", "4i", 0.0075, 0, 0.1759], ["Nb", "4i", 0.1892, 0, 0.6008], ["Fe", "4i", 0.2798, 0, 0.126], ["Si", "4i", 0.3566, 0, 0.9271], ["Si", "4i", 0.4842, 0, 0.6216]], "relaxed_in": "r²SCAN", "starting_structure": "a calculated one from the Open Quantum Materials Database"}, "ground_state": {"method": "r²SCAN", "program": "dft", "energy_above_hull_meV_per_atom": 48}, "notes_on_the_results": {"notes": ["By their coarse meshes of k-points, the list's energies can be several meV off.", "Another structure of this formula, one built by analogy with a form of Nb₂NiSi₂, in space group Immm, lies 33 meV per atom below the crystal.", "Spins are opposed in all of the Fe–Fe pairs at 2.79 Å and in none at 3.73 Å. The spins form alternating (1 0 −2) layers, 2.3 Å apart.", "This is the lowest state found from 19 collinear starts. The list's distances and energies, per Fe, are from rougher runs with fewer k-points, on the structure relaxed from parallel spins. With the two compared states relaxed and with the full k-points, this state lies 31 meV per Fe below the state without moments. The list leaves out further states, from −4.3 up."]}}